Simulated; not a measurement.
{"formula": "GaAlN2", "space_group": "P-4m2", "property": "point defect", "of": {"defect": "Al on Ga's site"}, "method": {"name": "HSE06 supercell at one k-point, with the atoms held where r²SCAN left them after a search in PBEsol, and corrected for its size", "program": "VASP 6.6.1, with our DFT code for the band gap and the permittivities, and pydefect 0.10.1 for the correction"}, "notes": ["Charges from +2 to −2 were calculated, in a supercell of 72 atoms whose images lie 9.9 Å apart. There, at one mean-value k-point, away from Γ, VASP relaxed 14 defect structures with PBEsol, and then, with r²SCAN, the best at each charge that the defect held. A relaxation stops, often at its first step in the second functional, once it is predicted to gain under 4 meV more in the first or 8 meV in the second, and that gain is counted. One that runs out of steps may have up to 50 meV left. The size correction (after Kumagai and Oba) uses a static permittivity of 8.8 to 8.9 by axis.", "VASP then ran HSE06 on one of the defect's structures and on the perfect cell, with the atoms held. Those are the states that were stable in r²SCAN or might become so, and the hybrid hasn't tested any other charge. The valence-band top is the perfect cell's highest level, moved by r²SCAN's step from its k-point to the true top, and the gap of 4.2 eV is HSE06's by our DFT code.", "An electron that might trap itself beside it wasn't sought. Only the nearest neighbours are listed, so longer bonds may be left out.", "The remaining notes are on the crystal's structure and ground state.", "The gap in r²SCAN is typically 20 to 30% too narrow, by our tests."], "caution": "Some of these results are doubtful; see the notes after them.", "structure": {"cell": {"a": 3.139, "c": 4.423}, "sites": [["Ga", "1a", 0, 0, 0], ["Al", "1c", 0.5, 0.5, 0.5], ["N", "2g", 0, 0.5, 0.2609]], "relaxed_in": "r²SCAN", "starting_structure": "a calculated one from the Open Quantum Materials Database"}, "values": {"host_band_gap_eV": 4.17, "stable_charges": [0], "transition_levels": []}, "ground_state": {"method": "r²SCAN", "program": "our DFT code", "energy_above_hull_meV_per_atom": 16, "magnetic_order": "none"}, "notes_on_the_results": {"notes": ["The defect is neutral at every Fermi level, with no level found in the gap. No positive state was found to be stable in the gap. No negative state was found to be stable in the gap.", "Counting from the valence-band top, the study from r²SCAN's energies, in the same gap, has no level in the gap.", "At a charge of 0, it has 4 N at 1.88 Å, where Ga had 4 N at 1.95 Å.", "HSE06 often makes so wide a gap too narrow, by a few tenths of an eV or, in the widest, by over 2 eV, so levels may lie further from one edge or both than is given, and one just inside the true gap may be missed.", "The remaining notes are on the crystal's structure and ground state.", "Another structure of this formula, one from the Materials Project in space group P3m1, lies 8 meV per atom below the crystal."], "on_the_method": {"known_error": "This sort of defect wasn't checked systematically, but donors' levels deeper than 0.1 eV were 0.3 eV from measured ones on average, and anion vacancies' 0.5 eV."}}, "run_times": {"this_property": ["Our DFT code, r²SCAN single point (4 atoms, 192 k-points): 4 s on 4 vCPUs (Intel Xeon).", "Our DFT code, HSE06 single point with band energies (4 atoms, 108 k-points, bands at 1 k-point): 6 s on 16 vCPUs (Intel Xeon).", "Our DFT code, r²SCAN single point with band energies (4 atoms, 567 k-points, bands at 4 k-points): 5 s on 4 vCPUs (Intel Xeon).", "Our DFT code, r²SCAN DFPT Γ-point phonons, permittivity and Born charges with their ground state (4 atoms, 192 k-points, further k-points of its own for the field's response): 11 s on 4 vCPUs (AMD EPYC).", "pydefect, finite-size charge corrections, 14 runs: 1 to 3 s each on 4 vCPUs (AMD EPYC), summing to 27 s.", "Its runs, timed or not, include those on the perfect crystal, and the semilocal search for the defect's structures."]}}